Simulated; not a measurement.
{"formula": "Ba3BPS7", "space_group": "Pnma", "property": "spin–orbit splittings at the band edges", "method": {"name": "r²SCAN with spin–orbit coupling", "program": "dft", "known_error": "In our tests on 11 semiconductors with no atom heavier than tellurium, r²SCAN's split-off energies were typically 5% under the measured ones (in Carrier and Wei, arXiv:cond-mat/0403409), while its gaps are usually too narrow, and its spin splittings have had only one test against measurement (Sakano et al., arXiv:1205.3005)."}, "notes": ["The bands, and so the gap, were made self-consistent with spin–orbit coupling, with no atom moved.", "The crystal has an inversion, which with time reversal keeps every level twofold, so no band's spins are split.", "Coordinates of k are in the reciprocal axes of the conventional cell.", "The remaining notes are on the crystal's structure and ground state.", "The gap in r²SCAN+rVV10 is typically 20 to 30% too narrow, by our tests."], "structure": {"cell": {"a": 8.809, "b": 6.583, "c": 21.145}, "sites": [["Ba", "4c", 0.0054, 0.25, 0.1016], ["Ba", "4c", 0.4125, 0.25, 0.7753], ["Ba", "4c", 0.4891, 0.25, 0.076], ["B", "4c", 0.2599, 0.25, 0.2259], ["P", "4c", 0.2401, 0.25, 0.9433], ["S", "4c", 0.0939, 0.25, 0.8685], ["S", "4c", 0.2067, 0.25, 0.3094], ["S", "4c", 0.4655, 0.25, 0.9189], ["S", "8d", 0.213, 0.5023, 0.998], ["S", "8d", 0.2215, 0.5152, 0.6814]], "relaxed_in": "r²SCAN+rVV10", "starting_structure": "a measured one from the Crystallography Open Database"}, "values": {"r²SCAN_gap_without_the_coupling_eV": 2.57, "r²SCAN_gap_with_the_coupling_eV": 2.57, "valence_top_at": "near k = (0.21, 0, 0)", "conduction_bottom_at": "near k = (0.21, 0, 0)", "valence_spin_splitting_meV": 0, "valence_spin_splitting_coefficient_α_eV_Å": 0, "conduction_spin_splitting_meV": 0, "conduction_spin_splitting_coefficient_α_eV_Å": 0}, "ground_state": {"method": "r²SCAN+rVV10", "program": "dft", "energy_above_hull_meV_per_atom": 0, "magnetic_order": "none"}, "notes_on_the_results": {"notes": ["Without the coupling, neither edge is a threefold level that lies clear of the other bands, so no split-off energy is given."]}, "run_times": {"this_property": ["r²SCAN single point, 2 runs (48 atoms): 13 s (12 k-points) and 21 s (40 k-points) on 16 vCPUs (AMD EPYC).", "r²SCAN single point with band energies, 5 runs (48 atoms, 12 k-points): from 18 s (bands at 10 k-points) to 42 s (bands at 34 k-points) on 16 vCPUs (AMD EPYC), summing to 2.3 min.", "r²SCAN+SOC single point with band energies (48 atoms, 12 k-points, with a search for the band edges over many further k-points): 81 s on 16 vCPUs (AMD EPYC).", "Together these used 67 vCPU-minutes."]}}